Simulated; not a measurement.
{"formula": "CuZnCr4Se8", "space_group": "F-43m", "property": "relaxed structure and formation energy", "method": {"name": "r²SCAN", "program": "dft", "known_error": "On magnetic metals in our tests, it missed measured formation enthalpies by 0.08 eV per atom and volumes by 2% on average. Its competing phases and elements may have used any of our builds. Put on one zero, their energies agreed within 0.13 meV per atom in nine of ten, but about one magnetic run in fifty ended in another state."}, "notes": ["A learned potential took the relaxation's first steps, and DFT finished it. No distortion of lower symmetry was looked for, except any that an order of spins or orbitals brings, so the crystal may be unstable against one.", "The hull is built from a list of measured and predicted phases of these elements, in the same method. Most of those were relaxed by a learned potential and then loosely by DFT, which in a few left the potential's cell as it was.", "In our tests the cohesive energies of 22 transition metals missed by 0.4 eV per atom on average, and a compound carries its elements' errors in proportion.", "The states at the Fermi level are averaged over about 0.1 eV.", "A label such as Se1 counts that element's sites, in the structure's order.", "Our list of phases has no other structure of this formula, so none was compared.", "The relaxed crystal is itself among the listed phases, one from the Materials Project.", "Without a U, r²SCAN can turn an insulating sulfide or selenide with moments into a metal, as r²SCAN did GaV₄S₈ in our tests, though most such metals had no gap in HSE06 either.", "r²SCAN can give a metal moments that are too large, or that the real one lacks, and can choose the wrong order."], "values": {"formation_energy_eV_per_atom": -0.784, "energy_above_hull_meV_per_atom": 5, "cohesive_energy_eV_per_atom": 3.61, "band_gap_eV": 0.0, "states_at_fermi_level_per_eV_per_atom": 0.36, "unenhanced_sommerfeld_coefficient_mJ_per_K2_per_mol_of_atoms": 0.84, "density_g_per_cm3": 5.62, "volume_Å3_per_atom": 20.43, "magnetic_order": "ferromagnetic", "kind_of_order_is_decided_in_this_method": true, "net_moment_μB_per_formula_unit": 11.16, "dimensions_of_bonding": 3, "is_polar": false, "nearest_neighbours_Å": {"Cu–Se": 2.4, "Zn–Se": 2.43, "Cr–Se": 2.52}, "neighbours": {"Cu": "4 Se at 2.40 Å [CuSe₄ tetrahedron]", "Zn": "4 Se at 2.43 Å [ZnSe₄ tetrahedron]", "Cr": "6 Se (3 at 2.52 and 3 at 2.54 Å) [CrSe₆ octahedron, angles 85 to 94°]", "Se1": "1 Zn at 2.43 Å and 3 Cr at 2.54 Å", "Se2": "1 Cu at 2.40 Å and 3 Cr at 2.52 Å"}, "shortest_distances_of_other_pairs_Å": {"Cr–Cr": 3.65}, "lowest_mixture_of_other_formulas": [{"formula": "CuCr2Se4", "space_group": "Fd-3m", "share_of_atoms": 0.5, "formation_energy_eV_per_atom": -0.709, "structure_is_from": "the Materials Project"}, {"formula": "ZnCr2Se4", "space_group": "Fd-3m", "share_of_atoms": 0.5, "formation_energy_eV_per_atom": -0.869, "structure_is_from": "the Materials Project"}], "energy_above_that_mixture_meV_per_atom": 5}, "structure": {"cell": {"a": 10.459}, "sites": [["Cu", "4a", 0, 0, 0], ["Zn", "4c", 0.25, 0.25, 0.25], ["Cr", "16e", 0.6265, 0.6265, 0.6265], ["Se", "16e", 0.3843, 0.3843, 0.3843], ["Se", "16e", 0.8677, 0.8677, 0.8677]], "relaxed_in": "r²SCAN", "before_relaxation": {"source": "a calculated one from the Materials Project", "space_group": "F-43m", "cell": {"a": 10.51}, "sites": [["Cu", "4a", 0, 0, 0], ["Zn", "4c", 0.25, 0.25, 0.25], ["Cr", "16e", 0.6268, 0.6268, 0.6268], ["Se", "16e", 0.3853, 0.3853, 0.3853], ["Se", "16e", 0.8668, 0.8668, 0.8668]]}}, "notes_on_the_results": {"notes": ["Through its 4 Se, Cu shares corners with 12 Cr. Through its 4 Se, Zn shares corners with 12 Cr. Through its 6 Se, Cr shares edges with 6 Cr, and corners with 3 Cu and 3 Zn.", "The formation energy is relative to fcc Cu, hcp Zn, antiferromagnetic bcc Cr and trigonal Se.", "Its Fermi level lies about 0.3 eV below a gap of about 0.6 eV, with 1 hole between them for every 14 atoms."]}, "run_times": {"relaxation_and_ground_state": ["The learned potential PET-OMat, first guess at the structure, which DFT may not use (14 atoms): 8 s on 4 vCPUs (AMD EPYC).", "r²SCAN single point, 4 runs (14 atoms): from 16 s (6×6×6 k-mesh, light settings) to 48 s (7×7×7 k-mesh, spin-polarised) on 4 vCPUs (AMD EPYC), summing to 1.9 min.", "r²SCAN single point, 7 runs (spin-polarised): from 25 s (14 atoms, 8×8×8 k-mesh) to 90 s (28 atoms, 256 k-points) on 16 vCPUs (AMD EPYC), summing to 5.0 min.", "r²SCAN relaxation, 2 runs (spin-polarised, 5 steps): 22 s (14 atoms, 5×5×5 k-mesh) and 35 s (28 atoms, 64 k-points) on 16 vCPUs (AMD EPYC).", "r²SCAN single point with band energies, 2 runs (14 atoms, 8×8×8 k-mesh, spin-polarised): 22 s (bands at 2 k-points) and 33 s (bands at 47 k-points) on 16 vCPUs (AMD EPYC).", "Together these used 2.0 vCPU-hours."]}}